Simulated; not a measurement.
{"formula": "CdPdF6", "space_group": "R-3", "property": "phonon spectrum", "method": {"name": "harmonic phonons by finite displacements in r²SCAN", "program": "The DFT code for the forces and phonopy 4.13 for the interpolation, with our own scripts for the force constants and sums", "known_error": "In our tests of r²SCAN on insulators without moments, the highest optical frequency at Γ, without any longitudinal shift, was typically 1.3% from the measured one (91 crystals) and the entropy at 298 K 1.2% (62), with nine in ten within about 6 and 4%, but one soft polar mode was 30% too low."}, "notes": ["The force constants are from frozen waves at 4 distinct wavevectors, on a superlattice that is at least 10 Å across.", "The LO–TO splitting is from Born charges and ε∞ found by perturbation theory with r²SCAN.", "The optical frequencies at Γ are without the shift of the longitudinal modes.", "The sums over the modes are given whether or not the crystal survives to each temperature, and leave out anharmonicity and thermal expansion.", "An instability between the calculated wavevectors could be missed, as could a weak one to a uniform strain.", "The Debye temperature is that of a Debye spectrum with the same mean frequency, and can lie far from the usual one, which rests on the sound waves.", "The dispersion's lines are in the reciprocal axes of the conventional cell, and run from Γ up to the wave that doubles the primitive cell. A point with * is interpolated, which is least sure for the lowest branches, and can make a real mode imaginary. At ζ = 0 the longitudinal modes have their shift for that direction.", "Wavevectors q are in the reciprocal axes of the conventional cell.", "The remaining notes are on the crystal's structure and ground state.", "In our tests on compounds of Rh, Ir, Pd, Pt or Au with oxygen or a halogen, the gap in r²SCAN was typically 30 to 50% narrower than HSE06's, which may itself be too wide."], "structure": {"cell": {"a": 5.085, "c": 14.476}, "sites": [["Cd", "3a", 0, 0, 0], ["Pd", "3b", 0, 0, 0.5], ["F", "18f", 0.0217, 0.3673, 0.0892]], "relaxed_in": "r²SCAN", "starting_structure": "a calculated one from the Materials Project"}, "values": {"has_imaginary_modes": false, "highest_frequency_cm-1": 653, "optical_frequencies_at_gamma_cm-1": [122, 122, 137, 138, 138, 198, 219, 219, 247, 258, 258, 271, 311, 335, 335, 546, 546, 575, 575, 582, 583], "highest_longitudinal_frequency_at_gamma_cm-1": 649, "frequencies_at_zone_boundary_cm-1": {"q = (0, 1/2, 1)": [42, 50, 61, 86, 108, 141, 143, 153, 160, 220, 233, 240, 260, 275, 275, 302, 330, 335, 546, 567, 578, 581, 584, 599], "q = (1/2, 0, 1/2)": [56, 63, 74, 91, 100, 116, 127, 145, 200, 220, 240, 246, 271, 276, 280, 293, 309, 335, 558, 559, 566, 570, 580, 635], "q = (0, 0, 3/2)": [64, 64, 86, 86, 89, 123, 134, 134, 195, 228, 228, 268, 275, 275, 276, 306, 313, 313, 559, 559, 564, 564, 579, 653]}, "dispersion_cm-1": {"(ζ, 0, 0)": {"ζ = 0": [0, 0, 0, 122, 122, 137, 138, 160, 198, 219, 220, 247, 258, 258, 271, 311, 335, 342, 546, 546, 575, 582, 583, 638], "ζ = 3/8*": [36, 62, 68, 89, 102, 123, 142, 143, 195, 222, 233, 241, 264, 276, 281, 291, 324, 334, 550, 557, 569, 576, 586, 630], "ζ = 3/4*": [47, 60, 71, 93, 112, 116, 132, 148, 189, 224, 234, 250, 267, 274, 280, 302, 311, 334, 548, 555, 568, 577, 588, 632], "ζ = 9/8*": [44, 61, 72, 96, 100, 127, 137, 139, 195, 224, 229, 260, 265, 271, 276, 307, 319, 325, 549, 557, 568, 575, 580, 645], "ζ = 3/2": [42, 50, 61, 86, 108, 141, 143, 153, 160, 220, 233, 240, 260, 275, 275, 302, 330, 335, 546, 567, 578, 581, 584, 599]}, "(ζ, ζ, 0)": {"ζ = 0": [0, 0, 0, 122, 122, 137, 138, 160, 198, 219, 220, 247, 258, 258, 271, 311, 335, 342, 546, 546, 575, 582, 583, 638], "ζ = 1/6*": [26, 51, 65, 91, 105, 132, 142, 148, 195, 221, 229, 243, 262, 269, 280, 298, 331, 332, 549, 554, 571, 575, 589, 632], "ζ = 1/4*": [40, 62, 65, 93, 104, 115, 140, 146, 191, 226, 230, 240, 270, 277, 284, 286, 326, 330, 551, 558, 566, 574, 591, 625], "ζ = 1/3*": [50, 52, 57, 102, 107, 117, 134, 148, 184, 226, 233, 239, 272, 275, 280, 291, 328, 330, 550, 557, 569, 575, 594, 614], "ζ = 1/2": [42, 50, 61, 86, 108, 141, 143, 153, 160, 220, 233, 240, 260, 275, 275, 302, 330, 335, 546, 567, 578, 581, 584, 599]}, "(0, 0, ζ)": {"ζ = 0": [0, 0, 0, 122, 122, 138, 138, 166, 198, 219, 219, 247, 258, 258, 272, 319, 335, 335, 546, 546, 575, 575, 583, 649], "ζ = 3/8*": [23, 23, 32, 114, 114, 140, 140, 157, 201, 220, 220, 251, 260, 260, 271, 318, 332, 332, 547, 547, 574, 574, 582, 650], "ζ = 3/4*": [44, 44, 61, 101, 101, 140, 140, 141, 201, 223, 223, 260, 265, 265, 270, 314, 325, 325, 550, 550, 572, 572, 581, 651], "ζ = 9/8*": [59, 59, 81, 90, 90, 128, 136, 136, 197, 227, 227, 268, 271, 271, 271, 309, 316, 316, 555, 555, 568, 568, 580, 652], "ζ = 3/2": [64, 64, 86, 86, 89, 123, 134, 134, 195, 228, 228, 268, 275, 275, 276, 306, 313, 313, 559, 559, 564, 564, 579, 653]}}, "density_of_states": {"bin_width_cm-1": 40, "percent_of_modes": [2, 11, 10, 11, 4, 9, 14, 7, 7, 0, 0, 0, 0, 8, 13, 4, 0]}, "mean_frequency_cm-1": 287, "mean_frequency_by_element_cm-1": {"Cd": 127, "Pd": 279, "F": 315}, "debye_temperature_of_the_mean_frequency_K": 551, "widest_gap_cm-1": 204, "branch_groups": [{"branches": 9, "range_cm-1": [0, 202], "kinetic_energy_percent": {"F": 55, "Cd": 29, "Pd": 17}}, {"branches": 9, "range_cm-1": [217, 342], "kinetic_energy_percent": {"F": 88}}, {"branches": 6, "range_cm-1": [546, 653], "kinetic_energy_percent": {"F": 85, "Pd": 15}}], "zero_point_energy_meV_per_atom": 53.4, "vibrational_free_energy_meV_per_atom": {"50 K": 53, "100 K": 50, "200 K": 36, "298 K": 13, "600 K": -94, "1000 K": -293}, "vibrational_entropy_J_per_K_mol_atoms": {"50 K": 3.1, "100 K": 8.4, "200 K": 18.2, "298 K": 25.8, "600 K": 41.4, "1000 K": 53.7}, "isochoric_heat_capacity_J_per_K_mol_atoms": {"50 K": 5.1, "100 K": 10.7, "200 K": 17.4, "298 K": 20.6, "600 K": 23.6, "1000 K": 24.5}, "isochoric_specific_heat_at_298_K_J_per_g_K": 0.495, "mean_on_site_force_constant_N_per_m": {"Cd": 153, "Pd": 779, "F": 148}, "rms_displacement_along_one_axis_at_298_K_Å": {"Cd": 0.124, "Pd": 0.106, "F": 0.147}, "rms_displacement_along_one_axis_at_0_K_Å": {"Cd": 0.043, "Pd": 0.036, "F": 0.068}, "rms_displacement_by_axis_at_298_K_Å": {"Cd": {"c": 0.113, "perpendicular to c": 0.129}, "Pd": {"c": 0.096, "perpendicular to c": 0.111}, "F": {"c": 0.148, "perpendicular to c": 0.146}}}, "ground_state": {"method": "r²SCAN", "program": "dft", "energy_above_hull_meV_per_atom": 0, "magnetic_order": "none"}, "notes_on_the_results": {"notes": ["The zone's boundary is listed only where a wave doubles the cell. The softest mode there has 40% of its kinetic energy on Cd, 31% on Pd and 30% on F, and moves the atoms mostly perpendicular to c."]}, "run_times": {"this_property": ["r²SCAN single point, 11 runs (8 atoms, 6×6×6 k-mesh): 10 to 21 s each on 4 vCPUs (AMD EPYC), summing to 3.2 min.", "r²SCAN single point, 32 runs (16 atoms, 108 k-points): 9 to 17 s each on 16 vCPUs (AMD EPYC), summing to 6.5 min.", "r²SCAN DFPT permittivity and Born charges with their ground state (8 atoms, 162 k-points, further k-points of its own for the field's response): 9 s on 16 vCPUs (AMD EPYC).", "phonopy, phonon spectrum and thermal properties from given force constants (8 atoms): 4 s on 4 vCPUs (AMD EPYC).", "phonopy, phonon density of states from given force constants (8 atoms): 2 s on 4 vCPUs (AMD EPYC).", "phonopy, phonon dispersion from given force constants (8 atoms): 2 s on 4 vCPUs (AMD EPYC).", "Together these used 2.0 vCPU-hours."]}}